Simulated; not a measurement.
{"material": "Fm-3m ScS(100) on P6₃/mmc Ti₃AlC₂(0001)", "family": "joints between two conductors", "design": {"substrate": "Ti3AlC2", "film": "ScS", "fit": 1}, "method": "One abrupt interface between two stoichiometric slabs in vacuum, at 0 K, with the film strained to the substrate. Each crystal was relaxed beforehand in r²SCAN+rVV10 in VASP. The learned potential PET-MAD ranked its faces and endings, and with D3 chose the arrangement, and but for a ferromagnet set the film's thinning and inner displacements and each slab's far face, which DFT holds as they are. r²SCAN+rVV10 in our DFT code (PAW, 480 eV, dipole correction) relaxed up to 6 Å on each side of the interface, and the same atoms of each slab alone, for up to three pairs of endings. The values are those of the pair with the highest work of separation less what its two cuts cost in the potential.", "check_against_measurements": {"summary": "The works were compared with published values for 30 pairs. The 6 pairs of solid elements, whose values rest on estimated surface energies, were 0.27 J/m² off (root mean square), but the 24 of a metal on a carbide, nitride or boride, mostly measured as liquid drops and then raised by 28% (the median by which the solid metals' calculated surface energies exceed their liquids' measured surface tensions), were 1.3 J/m² too high on average, and their differences hardly beat predicting none (1.15 against 1.26 J/m²). The work functions of 41 faces, nearly all of elements, were 0.31 eV off, and 0.11 eV too low on average. Works between other compounds, and the distance, are unchecked. About a fifth of the library was added after this comparison: most of its magnets, ordered alloys and semimetals, every crystal of over 24 atoms, and those with Pr, Nd or a noble gas.", "properties": {"work of separation": {"bar": "missed, with an error in a change of 1.18 J/m², against a bar of 0.45 and 1.44 for predicting no change", "least_change_taken_as_resolved": "1.45 J/m²"}, "contact potential": {"bar": "missed, with an error in a change of 0.41 eV, against a bar of 0.30 and 0.82 for predicting no change", "least_change_taken_as_resolved": "0.45 eV"}}}, "warnings": ["Nothing tests whether the two crystals would react, or whether this interface could be grown. Other faces, endings or oxygen contents can give very different values."], "caution": "Some of these results are doubtful; see the notes after them.", "substrate": {"formula": "Ti3AlC2", "space_group": "P6_3/mmc", "lattice_lengths_A": [3.067, 3.067, 18.604], "face": "(0001)", "cells_in_the_ending": 1, "outer_planes_before_relaxing": "Ti, C at 1.1 Å, Ti at 2.4 Å", "bare_work_function_eV": 4.81}, "film": {"formula": "ScS", "space_group": "Fm-3m", "lattice_lengths_A": [5.205, 5.205, 5.205], "face": "(100)", "cells_in_the_ending": 1, "outer_planes_before_relaxing": "ScS, ScS at 2.6 Å", "bare_work_function_eV": 2.78}, "fit": "3 cells of ScS(100) on 5 of Ti₃AlC₂(0001), with [001] along [1-100], in 40.7 Å² and 90 atoms; the film is strained by +2.1% and −1.8% in the plane and +0.2% along its normal", "values": {"work_of_separation_J_per_m2": 2.51, "shortest_distance_across_A": 2.56, "contact_potential_eV": -2.03}, "standard_errors": {}, "definitions": {"work_of_separation_J_per_m2": "The energy to part the interface into two relaxed slabs, with the film still strained.", "shortest_distance_across_A": "The shortest distance between an atom of the substrate and one of the film.", "contact_potential_eV": "The film's work function less the substrate's, on the bare faces that join."}, "search": ["the learned potential PET-MAD, with D3's dispersion, relaxed 32 placings of 2 pairs of endings, and has a work of separation of 2.85 J/m² for this one", "Ti₃AlC₂ ends, before relaxing and in one cell of its face, in Ti, C at 1.1 Å, Ti at 2.4 Å", "ScS ends, before relaxing and in one cell of its face, in ScS, ScS at 2.6 Å"], "other_endings": ["in the same DFT with Ti₃AlC₂ ending in Al, Ti at 2.3 Å, which ranks 1.36 J/m² behind: contact potential −1.64 eV and work of separation 1.14 J/m²"], "bonding": "shortest distance across 2.56 Å (S–Ti, the film's atom first); contacts within 1.17 times their covalent radii and 0.7 Å of both atoms' shortest: S–Ti 17.2 per nm² at 2.56–2.86 Å, Sc–Ti 17.2 per nm² at 2.98–3.38 Å", "structure": {"cell_A": [[0.0, 5.312, 0.0], [-7.667, -2.656, 0.0], [0.0, 0.0, 43.2]], "symbols": "Al Ti C Ti C Ti Al Ti C Ti C Ti Al Ti C Ti C Ti Al Ti C Ti C Ti Al Ti C Ti C Ti Al Ti C Ti C Ti Al Ti C Ti C Ti Al Ti C Ti C Ti Al Ti C Ti C Ti Al Ti C Ti C Ti Sc S Sc S Sc S Sc S Sc S Sc S Sc S Sc S Sc S Sc S Sc S Sc S Sc S Sc S Sc S", "substrate_atoms": 60, "positions_from_the_learned_potential_A": [[-6.13, -0.0, 7.03], [-6.14, 1.77, 9.27], [-4.6, 0.88, 10.36], [-6.14, -0.0, 11.64], [-6.13, 1.77, 12.93], [-4.6, 0.89, 14.01], [-6.13, 0.0, 16.29], [-4.6, 0.89, 18.57], [-6.13, 1.77, 19.63], [-6.13, 0.0, 20.93], [-4.6, 0.87, 22.2], [-6.09, 1.74, 23.34], [-3.06, -0.0, 7.03], [-3.07, 1.77, 9.27], [-1.53, 0.88, 10.36], [-3.07, -0.0, 11.64], [-3.07, 1.77, 12.93], [-1.53, 0.89, 14.01], [-3.07, 0.0, 16.29], [-1.53, 0.89, 18.57], [-3.07, 1.77, 19.63], [-3.07, 0.01, 20.93], [-1.54, 0.91, 22.21], [-3.1, 1.76, 23.34], [-4.6, 2.65, 7.03], [-4.6, -0.89, 9.27], [-3.07, 3.54, 10.36], [-4.6, 2.66, 11.64], [-4.6, -0.89, 12.93], [-3.07, 3.54, 14.01], [-4.6, 2.66, 16.29], [-3.07, 3.54, 18.57], [-4.6, -0.89, 19.63], [-4.6, 2.64, 20.93], [-3.05, 3.53, 22.21], [-4.6, -0.95, 23.22], [-7.66, 2.65, 7.03], [-0.0, 1.77, 9.27], [-6.13, -1.77, 10.36], [-0.0, -0.0, 11.64], [0.0, 1.77, 12.93], [-6.13, -1.77, 14.01], [0.0, 0.0, 16.29], [-6.13, -1.77, 18.57], [-7.67, -0.89, 19.64], [-7.65, -2.65, 20.94], [-6.16, -1.78, 22.22], [-0.03, 1.81, 23.3], [-1.53, 2.65, 7.03], [-1.53, 4.43, 9.27], [-0.0, 3.54, 10.36], [-1.54, 2.66, 11.64], [-1.53, 4.43, 12.93], [0.0, 3.54, 14.01], [-1.53, 2.66, 16.29], [0.0, 3.54, 18.57], [-1.53, 4.43, 19.63], [-1.54, 2.66, 20.94], [-7.66, 0.9, 22.22], [-1.52, 4.47, 23.27], [-7.05, -2.3, 35.86], [-7.05, 0.36, 36.17], [-7.05, 0.35, 33.48], [-7.05, -2.3, 33.4], [-7.05, -2.3, 30.86], [-7.05, 0.36, 30.86], [-7.05, 0.36, 28.14], [-7.05, -2.3, 28.34], [-7.07, -2.29, 25.88], [-7.05, 0.37, 25.49], [-4.5, 0.36, 35.86], [-4.5, 3.01, 36.17], [-4.5, 3.01, 33.48], [-4.5, 0.35, 33.4], [-4.49, 0.36, 30.86], [-4.49, 3.02, 30.86], [-4.49, 3.0, 28.11], [-4.5, 0.35, 28.33], [-4.49, 0.33, 25.86], [-4.52, 2.95, 25.32], [-1.94, 3.01, 35.86], [-1.94, 0.36, 36.17], [-1.94, 0.35, 33.48], [-1.94, 3.01, 33.4], [-1.94, 3.02, 30.86], [-1.94, 0.36, 30.86], [-1.94, 0.36, 28.14], [-1.94, 3.01, 28.33], [-1.94, 3.03, 25.87], [-1.94, 0.38, 25.49]], "relaxed_positions_A": [[-6.13, -0.0, 7.03], [-6.14, 1.77, 9.27], [-4.6, 0.88, 10.36], [-6.14, -0.0, 11.64], [-6.13, 1.77, 12.93], [-4.6, 0.89, 14.01], [-6.13, 0.0, 16.29], [-4.6, 0.89, 18.57], [-6.13, 1.77, 19.64], [-6.13, 0.0, 20.93], [-4.6, 0.87, 22.21], [-6.1, 1.76, 23.31], [-3.06, -0.0, 7.03], [-3.07, 1.77, 9.27], [-1.53, 0.88, 10.36], [-3.07, -0.0, 11.64], [-3.07, 1.77, 12.93], [-1.53, 0.89, 14.01], [-3.07, 0.0, 16.29], [-1.53, 0.89, 18.57], [-3.06, 1.77, 19.64], [-3.07, 0.0, 20.93], [-1.54, 0.9, 22.22], [-3.08, 1.76, 23.32], [-4.6, 2.65, 7.03], [-4.6, -0.89, 9.27], [-3.07, 3.54, 10.36], [-4.6, 2.66, 11.64], [-4.6, -0.89, 12.93], [-3.07, 3.54, 14.01], [-4.6, 2.66, 16.29], [-3.07, 3.54, 18.57], [-4.6, -0.89, 19.64], [-4.6, 2.65, 20.93], [-3.05, 3.54, 22.23], [-4.6, -0.91, 23.23], [-7.66, 2.65, 7.03], [-0.0, 1.77, 9.27], [-6.13, -1.77, 10.36], [-0.0, -0.0, 11.64], [0.0, 1.77, 12.93], [-6.13, -1.77, 14.01], [0.0, 0.0, 16.29], [-6.13, -1.77, 18.57], [-7.67, -0.88, 19.64], [-7.66, -2.65, 20.93], [-6.15, -1.77, 22.23], [-0.03, 1.8, 23.29], [-1.53, 2.65, 7.03], [-1.53, 4.43, 9.27], [-0.0, 3.54, 10.36], [-1.54, 2.66, 11.64], [-1.53, 4.43, 12.93], [0.0, 3.54, 14.01], [-1.53, 2.66, 16.29], [0.0, 3.54, 18.57], [-1.53, 4.43, 19.64], [-1.54, 2.66, 20.93], [-7.66, 0.9, 22.22], [-1.51, 4.46, 23.28], [-7.07, -2.33, 35.94], [-7.07, 0.33, 36.25], [-7.06, 0.33, 33.56], [-7.07, -2.33, 33.48], [-7.06, -2.32, 30.94], [-7.06, 0.33, 30.94], [-7.06, 0.34, 28.16], [-7.06, -2.31, 28.41], [-7.08, -2.34, 25.94], [-7.05, 0.32, 25.49], [-4.51, 0.33, 35.94], [-4.51, 2.98, 36.25], [-4.51, 2.98, 33.56], [-4.51, 0.33, 33.48], [-4.51, 0.33, 30.94], [-4.51, 2.99, 30.94], [-4.51, 2.95, 28.16], [-4.51, 0.31, 28.41], [-4.49, 0.35, 25.93], [-4.52, 2.95, 25.35], [-1.96, 2.99, 35.94], [-1.96, 0.33, 36.25], [-1.95, 0.33, 33.56], [-1.95, 2.98, 33.48], [-1.95, 2.99, 30.94], [-1.95, 0.33, 30.94], [-1.95, 0.35, 28.17], [-1.95, 3.0, 28.41], [-1.94, 2.97, 25.94], [-1.95, 0.32, 25.51]], "largest_force_eV_per_A": 0.04}, "notes_on_the_results": {"known_limit": "Where a line on other endings gives only their values, their warnings weren't printed. Such an ending may have a field, charge in its bands, next to no gap or rearranged atoms, as about half of those in a test of junctions did. "}, "run_times": ["structure search with the learned potential PET-MAD and D3 (90 atoms): 113 s on 16 vCPUs (AMD EPYC).", "r²SCAN+rVV10 relaxation of a slab in our DFT code, 5 runs (30 to 90 atoms): 18 to 126 s each on 16 vCPUs (AMD EPYC).", "r²SCAN+rVV10 single point of a slab in our DFT code, 5 runs (30 to 90 atoms): 11 to 130 s each on 16 vCPUs (AMD EPYC, Intel Xeon)."]}